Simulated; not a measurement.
{"formula": "CsAgOsCl6", "space_group": "C2", "property": "Bader charges", "method": {"name": "r²SCAN+rVV10, with Bader's analysis of the density", "program": "our DFT code", "known_error": "In our tests on over 100 crystals, our DFT code's and VASP's mean charges of an element differed by 0.01 e in the median, and by about 0.3 e at most, in perchlorates, where our DFT code's match a calculation with all the electrons."}, "notes": ["A Bader charge is not an oxidation state: in a salt it's usually smaller, and in an alloy it also counts how the atoms share the space.", "Our own script averages the atoms' charges, and gives any maximum of the density on a bond between two like atoms of a non-metal or metalloid to those atoms.", "The values leave out spin–orbit coupling.", "The remaining notes are on the crystal's structure and ground state.", "Without a U, the gap in r²SCAN+rVV10 of a compound with moments on an open d shell can be several times too narrow.", "The magnetic orders were compared without spin–orbit coupling, which is strong on Os, and can change which is lowest.", "r²SCAN+rVV10 can choose the wrong magnetic order, or give one to a crystal that really has none."], "caution": "The crystal's structure or ground state is in some doubt; see the notes after the results.", "values": {"mean_charges_e": {"Cs": 0.9, "Ag": 0.63, "Os": 1.54, "Cl": -0.51}, "mean_basin_volumes_Å3": {"Cs": 39.1, "Ag": 20.6, "Os": 13.7, "Cl": 30.0}}, "structure": {"cell": {"a": 7.003, "b": 10.964, "c": 7.388, "beta": 92.65}, "sites": [["Cs", "2a", 0, 0, 0], ["Ag", "2b", 0, 0.6971, 0.5], ["Os", "2b", 0, 0.3334, 0.5], ["Cl", "4c", 0.1516, 0.4866, 0.6701], ["Cl", "4c", 0.1681, 0.1877, 0.6734], ["Cl", "4c", 0.2466, 0.3258, 0.294]], "relaxed_in": "r²SCAN+rVV10", "starting_structure": "a calculated one from the Alexandria database"}, "ground_state": {"method": "r²SCAN+rVV10", "program": "our DFT code", "energy_above_hull_meV_per_atom": 81, "magnetic_order": "antiferromagnetic"}, "notes_on_the_results": {"notes": ["The basins leave out 11% of the cell, where the density is under 0.001 electrons per bohr³.", "The remaining notes are on the crystal's structure and ground state.", "The crystal's relaxation began in space group P312 with 9 atoms in the primitive cell, and didn't keep that symmetry.", "The pattern of the opposed spins is in doubt, since the order that was lowest in rougher runs seems to lack a change of structure by which the ground state gained.", "Against the structure on which the magnetic orders were first compared, the lowest one's relaxation strains the crystal by up to 5.7% and shifts atoms by up to 0.31 Å."]}, "run_times": {"this_property": ["Our DFT code, r²SCAN+rVV10 single point with Bader charges (36 atoms, 48 k-points, spin-polarised): 4.6 min on 16 vCPUs (Intel Xeon)."]}}